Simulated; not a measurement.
{"formula": "BaCrF5", "space_group": "C2/c", "property": "band gap", "method": {"name": "HSE06, without phonons or spin–orbit coupling", "program": "dft", "known_error": "In our tests on 44 magnetic insulators of 3d metals, HSE06 missed the measured gap, mostly an edge of absorption, by 0.7 eV on average, and was usually too wide."}, "notes": ["Excitations within a partly filled d shell can absorb light far below this gap.", "Coordinates of k are in the reciprocal axes of the conventional cell.", "The remaining notes are on the crystal's structure and ground state.", "r²SCAN+U can choose the wrong magnetic order, or give one to a crystal that really has none."], "caution": "The crystal's structure or ground state is in some doubt; see the notes after the results.", "values": {"band_gap_eV": 4.99, "gap_type": "direct", "valence_top_at": "zone-boundary point k = (1, 0, 0)", "conduction_bottom_at": "zone-boundary point k = (1, 0, 0)", "least_direct_gap_eV": 4.99, "sizes_of_the_largest_moments_within_atomic_spheres_μB": {"Cr": 2.4}}, "structure": {"cell": {"a": 9.517, "b": 7.082, "c": 7.863, "beta": 112.54}, "sites": [["Ba", "4e", 0, 0.4514, 0.25], ["Cr", "4a", 0, 0, 0], ["F", "4e", 0, 0.0547, 0.25], ["F", "8f", 0.0207, 0.2661, -0.0267], ["F", "8f", 0.2119, 0.0296, 0.6017]], "relaxed_in": "r²SCAN+U (U = 1 eV on Cr)", "starting_structure": "a calculated one from the Open Quantum Materials Database"}, "ground_state": {"method": "r²SCAN+U", "program": "dft", "energy_above_hull_meV_per_atom": 95, "band_gap_eV": 3.19, "magnetic_order": "antiferromagnetic"}, "notes_on_the_results": {"notes": ["The valence bands are as high at the zone-boundary point k = (1, 0, −0.5), to within 0.01 eV.", "The remaining notes are on the crystal's structure and ground state.", "The crystal's relaxation moved far from the starting structure.", "The crystal lies 95 meV per atom above another structure of this formula, one from the Materials Project in space group P2_12_12_1.", "In rougher runs, whose k-points may differ, another magnetic order lies only 2.9 meV per Cr above the one that is given, and has a gap in r²SCAN+U that is about 0.4 eV narrower."]}, "run_times": {"this_property": ["HSE06 single point with band energies (14 atoms, 30 k-points, bands at 5 k-points, spin-polarised): 33 s on 16 vCPUs (Intel Xeon)."]}}